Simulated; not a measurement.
{"formula": "HgAs2", "space_group": "P-3m1", "property": "spin–orbit splittings at the band edges", "method": {"name": "r²SCAN with spin–orbit coupling", "program": "dft", "known_error": "In our tests on 11 semiconductors with no atom heavier than tellurium, r²SCAN's split-off energies were typically 5% under the measured ones (in Carrier and Wei, arXiv:cond-mat/0403409), while its gaps are usually too narrow, and its spin splittings have had only one test against measurement (Sakano et al., arXiv:1205.3005)."}, "notes": ["The bands, and so the gap, were made self-consistent with spin–orbit coupling, with no atom moved.", "The crystal has an inversion, which with time reversal keeps every level twofold, so no band's spins are split.", "The remaining notes are on the crystal's structure and ground state.", "With spin–orbit coupling a gap in r²SCAN+rVV10 is usually too narrow, so it needn't be nearer the real one than the gap without."], "caution": "The crystal's structure or ground state is in some doubt; see the notes after the results.", "structure": {"cell": {"a": 3.551, "c": 7.386}, "sites": [["Hg", "1a", 0, 0, 0], ["As", "2d", "1/3", "2/3", 0.4067]], "relaxed_in": "r²SCAN+rVV10", "starting_structure": "a calculated one from the Alexandria database"}, "values": {"r²SCAN_gap_without_the_coupling_eV": 0.28, "r²SCAN_gap_with_the_coupling_eV": 0.18, "valence_top_at": "Γ", "conduction_bottom_at": "M", "valence_spin_splitting_meV": 0, "valence_spin_splitting_coefficient_α_eV_Å": 0, "conduction_spin_splitting_meV": 0, "conduction_spin_splitting_coefficient_α_eV_Å": 0}, "ground_state": {"method": "r²SCAN+rVV10", "program": "dft", "energy_above_hull_meV_per_atom": 37, "magnetic_order": "none"}, "notes_on_the_results": {"notes": ["Without the coupling, neither edge is a threefold level that lies clear of the other bands, so no split-off energy is given.", "The remaining notes are on the crystal's structure and ground state.", "In r²SCAN+rVV10, a gap as narrow as this crystal's is often half the real one, or less."]}, "run_times": {"this_property": ["r²SCAN single point, 2 runs (3 atoms): 2 s (144 k-points) and 4 s (540 k-points) on 4 vCPUs (Intel Xeon).", "r²SCAN single point with band energies, 2 runs (3 atoms, 375 k-points): 4 s (bands at 37 k-points) and 9 s (bands at 208 k-points) on 4 vCPUs (Intel Xeon).", "r²SCAN+SOC single point with band energies (3 atoms, 243 k-points, with a search for the band edges): 58 s on 4 vCPUs (Intel Xeon).", "Together these used 5.1 vCPU-minutes."]}}